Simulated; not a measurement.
{"formula": "Sc3MgS", "space_group": "Pm-3m", "property": "electric field gradients and quadrupole couplings", "method": {"name": "r²SCAN", "program": "dft", "known_error": "In our tests on 74 crystals, 83 quadrupole couplings of various elements lay typically 10% from the measured ones, and within 25% four times in five, though small ones can be far off."}, "notes": ["The gradients are for atoms at rest. Vzz is the tensor's principal value of largest size. A coupling is the size of eQVzz/h, for the isotope's tabulated quadrupole moment Q (Stone, IAEA, INDC(NDS)-0833, 2021)."], "values": {"sites": {"Sc": {"Vzz_1e21_V_per_m2": -4.67, "asymmetry": 0.0, "Vzz_axis": "along ⟨100⟩ (towards a neighbouring S)", "isotope": "45Sc", "quadrupole_coupling_size_MHz": 24.8, "highest_NQR_line_MHz": 5.32}, "Mg": {"Vzz_1e21_V_per_m2": 0.0}, "S": {"Vzz_1e21_V_per_m2": 0.0}}}, "structure": {"cell": {"a": 4.871}, "sites": [["Sc", "3c", 0, 0.5, 0.5], ["Mg", "1a", 0, 0, 0], ["S", "1b", 0.5, 0.5, 0.5]], "relaxed_in": "r²SCAN", "starting_structure": "a calculated one from the Alexandria database"}, "ground_state": {"method": "r²SCAN", "program": "dft", "energy_above_hull_meV_per_atom": 74, "magnetic_order": "none"}, "notes_on_the_results": {"notes": ["Among the atoms of Sc, Vzz lies along 3 different directions."]}, "run_times": {"this_property": ["r²SCAN single point with electric field gradients, 2 runs (5 atoms): 7 s (13×13×13 k-mesh) and 10 s (3,456 k-points) on 4 vCPUs (AMD EPYC)."]}}